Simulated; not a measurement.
{"formula": "C2H4Li2N2O6S", "space_group": "P2_1/c", "property": "electric field gradients and quadrupole couplings", "method": {"name": "r²SCAN+rVV10", "program": "dft", "known_error": "In our tests on 74 crystals, 83 quadrupole couplings of various elements lay typically 10% from the measured ones, and within 25% four times in five, though small ones can be far off."}, "notes": ["The gradients are for atoms at rest. Vzz is the tensor's principal value of largest size. A coupling is the size of eQVzz/h, for the isotope's tabulated quadrupole moment Q (Stone, IAEA, INDC(NDS)-0833, 2021). A site's number counts its element's sites in the structure's order.", "Our tests had no ²H, and no ¹⁴N in a molecule. Where water or a CH₃, NH₃ or NH₄ group turns, a measured coupling is an average, and can be far smaller.", "The remaining notes are on the crystal's structure and ground state.", "The gap in r²SCAN+rVV10 is typically 20 to 30% too narrow, by our tests."], "caution": "Some of these results are doubtful; see the notes after them.", "values": {"sites": {"Li1": {"Vzz_1e21_V_per_m2": 0.129, "asymmetry": 0.21, "isotope": "7Li", "quadrupole_coupling_size_MHz": 0.125, "highest_NQR_line_MHz": 0.063}, "Li2": {"Vzz_1e21_V_per_m2": -0.099, "asymmetry": 0.49, "isotope": "7Li", "quadrupole_coupling_size_MHz": 0.096, "highest_NQR_line_MHz": 0.05}, "C1": {"Vzz_1e21_V_per_m2": 3.49, "asymmetry": 0.27}, "C2": {"Vzz_1e21_V_per_m2": 3.43, "asymmetry": 0.22}, "O1": {"Vzz_1e21_V_per_m2": -14.3, "asymmetry": 0.78, "isotope": "17O", "quadrupole_coupling_size_MHz": 8.88, "highest_NQR_line_MHz": 2.43}, "O2": {"Vzz_1e21_V_per_m2": -13.9, "asymmetry": 0.33, "isotope": "17O", "quadrupole_coupling_size_MHz": 8.58, "highest_NQR_line_MHz": 2.52}, "O3": {"Vzz_1e21_V_per_m2": -12.8, "asymmetry": 0.83, "isotope": "17O", "quadrupole_coupling_size_MHz": 7.91, "highest_NQR_line_MHz": 2.15}, "O4": {"Vzz_1e21_V_per_m2": 12.8, "asymmetry": 0.11, "isotope": "17O", "quadrupole_coupling_size_MHz": 7.93, "highest_NQR_line_MHz": 2.37}, "O5": {"Vzz_1e21_V_per_m2": 13.0, "asymmetry": 0.07, "isotope": "17O", "quadrupole_coupling_size_MHz": 8.04, "highest_NQR_line_MHz": 2.41}, "O6": {"Vzz_1e21_V_per_m2": -13.0, "asymmetry": 0.49, "isotope": "17O", "quadrupole_coupling_size_MHz": 8.08, "highest_NQR_line_MHz": 2.32}, "N1": {"Vzz_1e21_V_per_m2": 6.03, "asymmetry": 0.27, "Vzz_axis": "at 49° to its shortest bond (to C)", "isotope": "14N", "quadrupole_coupling_size_MHz": 2.98, "highest_NQR_line_MHz": 2.43}, "N2": {"Vzz_1e21_V_per_m2": 6.18, "asymmetry": 0.17, "Vzz_axis": "at 49° to its shortest bond (to C)", "isotope": "14N", "quadrupole_coupling_size_MHz": 3.05, "highest_NQR_line_MHz": 2.42}, "H1": {"Vzz_1e21_V_per_m2": 3.97, "asymmetry": 0.11, "isotope": "2H", "quadrupole_coupling_size_MHz": 0.275, "highest_NQR_line_MHz": 0.213}, "H2": {"Vzz_1e21_V_per_m2": 3.23, "asymmetry": 0.13, "isotope": "2H", "quadrupole_coupling_size_MHz": 0.223, "highest_NQR_line_MHz": 0.175}, "H3": {"Vzz_1e21_V_per_m2": 3.49, "asymmetry": 0.13, "isotope": "2H", "quadrupole_coupling_size_MHz": 0.241, "highest_NQR_line_MHz": 0.189}, "H4": {"Vzz_1e21_V_per_m2": 3.45, "asymmetry": 0.12, "isotope": "2H", "quadrupole_coupling_size_MHz": 0.239, "highest_NQR_line_MHz": 0.186}, "S": {"Vzz_1e21_V_per_m2": 2.78, "asymmetry": 0.65, "isotope": "33S", "quadrupole_coupling_size_MHz": 4.66, "highest_NQR_line_MHz": 2.49}}}, "structure": {"cell": {"a": 7.205, "b": 11.042, "c": 9.683, "beta": 124.25}, "sites": [["Li", "4e", 0.2116, 0.0497, 0.1834], ["Li", "4e", 0.2103, 0.0128, 0.5017], ["C", "4e", 0.3009, 0.6281, 0.4996], ["C", "4e", 0.4773, 0.0885, 0.8381], ["O", "4e", 0.0613, 0.6223, 0.062], ["O", "4e", 0.1186, 0.5938, 0.4689], ["O", "4e", 0.1401, 0.5709, 0.8002], ["O", "4e", 0.2955, 0.1934, 0.0796], ["O", "4e", 0.3419, 0.1515, 0.4244], ["O", "4e", 0.4782, 0.0237, 0.734], ["N", "4e", 0.2987, 0.1321, 0.8293], ["N", "4e", 0.3401, 0.6999, 0.4064], ["H", "4e", 0.0162, 0.1941, 0.5032], ["H", "4e", -0.0203, 0.5879, 0.7485], ["H", "4e", 0.159, 0.6509, 0.1775], ["H", "4e", 0.2104, 0.6511, 0.8307], ["S", "4e", 0.3887, 0.2243, 0.9851]], "relaxed_in": "r²SCAN+rVV10", "starting_structure": "a measured one from the Crystallography Open Database"}, "ground_state": {"method": "r²SCAN+rVV10", "program": "dft", "energy_above_hull_meV_per_atom": 139, "magnetic_order": "none"}, "notes_on_the_results": {"notes": ["By Löwdin's projections, N1's p orbital along the axis of Vzz holds 1.16 electrons, and the two across it 1.49 each on average; N2's p orbital along the axis of Vzz holds 1.16 electrons, and the two across it 1.49 each on average. These counts move charge from anions to cations, so they compare only between sites with like neighbours, and to about 0.03 electron. In our tests such counts followed large changes of a gradient, but not always those of about 10%.", "Where the asymmetry is near 1, Vzz's sign and axis say little."]}, "run_times": {"this_property": ["r²SCAN+rVV10 single point with electric field gradients (68 atoms, 60 k-points): 36 s on 16 vCPUs (Intel Xeon).", "r²SCAN+rVV10 single point (68 atoms, 60 k-points): 55 s on 16 vCPUs (Intel Xeon).", "Together these used 24 vCPU-minutes."]}}